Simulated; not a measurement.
{"formula": "TaB2", "space_group": "P6/mmm", "property": "sound speeds, the Debye temperature, and rough estimates of the thermal conductivity", "method": {"name": "Christoffel's equation for sound, starting from the crystal as relaxed in revPBE+D3", "program": "dft", "run_in": "revPBE+D3", "by_quantity": ["Debye temperature, longitudinal speed of sound, transverse speed of sound: revPBE+D3, from the elastic constants"], "in_general": "The elastic constants, from strained cells in the ground state's own method, give the speeds and the Debye temperature. Cahill's model gives the conductivity of a glass, and Slack's formula a rough one for the crystal, with no scattering calculated and the anharmonicity guessed from Poisson's ratio. In our test on 51 measured crystals, with r²SCAN's elastic constants, Slack's was typically off by a factor of 2.6, either way. The ground state's own program gives the stresses. Our own scripts fit the elastic constants to them, and apply the published formulas."}, "values": {"longitudinal_sound_speed_of_a_polycrystal_in_km/s": 7.02, "shear_sound_speed_of_a_polycrystal_in_km/s": 4.2, "Debye_mean_of_the_sound_speeds_in_km/s": 4.63, "highest_sound_speed_in_any_direction_in_km/s": 7.24, "lowest_sound_speed_in_any_direction_in_km/s": 3.64, "acoustic_impedance_of_a_polycrystal_in_MRayl": 88.6, "Debye_temperature_from_the_elastic_constants_in_K": 666, "least_lattice_thermal_conductivity_at_300_K_by_Cahill's_model_in_W/(m_K)": 1.53, "lattice_thermal_conductivity_at_300_K_by_Slack's_formula_in_W/(m_K)": null}, "structure": {"cell": {"a": 3.066, "c": 3.273}, "sites": [["Ta", "1a", 0, 0, 0], ["B", "2d", "1/3", "2/3", 0.5]], "relaxed_in": "revPBE+D3", "starting_structure": "a measured one from the Crystallography Open Database"}, "notes_on_the_results": {"notes": ["Sound, from the elastic constants by the DFT code's revPBE+D3: in a polycrystal 7.02 km/s lengthwise and 4.20 in shear, from a bulk modulus of 325 GPa, a shear modulus of 223 GPa and a density of 12.62 g/cm³. Its acoustic impedance is 88.6 MRayl.", "The three waves' speeds in km/s are 7.18, 4.49 and 4.40 along a; 6.14, 4.40 and 4.40 along c. Over all directions they range from 3.64 to 7.24.", "Debye temperature: 666 K, from a mean speed of 4.63 km/s, which is over the single crystal's directions and weights the slowest waves most.", "Cahill's model gives 1.53 W/(m K) at 300 K for the conductivity that its lattice would have as a glass, which is roughly the least that it could have.", "In revPBE+D3 it is a metal, whose electrons carry and scatter heat, so Slack's estimate is left out."]}, "run_times": {"this_calculation": ["revPBE+D3 relaxation in a fixed cell for the elastic constants, 2 runs (3 atoms, 12,672 k-points, 1 step): 3 to 9 s each on 4 vCPUs (Intel Xeon).", "revPBE+D3 relaxation in a fixed cell for the elastic constants, 2 runs (3 atoms, 12,672 k-points, 3 steps): 15 to 29 s each on 16 vCPUs.", "Together these used 13 vCPU-minutes."]}}